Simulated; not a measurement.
{"formula": "Co5Zn2GaB2", "space_group": "P4/mbm", "property": "magnetic ground state among collinear orders", "method": {"name": "r²SCAN", "program": "dft", "known_error": "On metals of V to Ni other than oxides and halides in our tests, it told rightly whether a magnet has a net moment or is an antiferromagnet in 82 of 96, made strong magnets' net moments 14% too large on average, and gave moments to 13 of 22 that have no magnetic order. Its competing phases and elements may have used any of our builds. Put on one zero, their energies agreed within 0.13 meV per atom in nine of ten, but about one magnetic run in fifty ended in another state."}, "notes": ["r²SCAN puts the magnetic metals Cr, Fe and Co too low in energy beside many of their compounds, so one that has been made can seem unstable, most of all where that element is among its competing phases."], "values": {"magnetic_order": "none", "kind_of_order_is_decided_in_this_method": true, "net_moment_μB_per_formula_unit": 0.0}, "structure": {"cell": {"a": 8.657, "c": 2.696}, "sites": [["Co", "2c", 0, 0.5, 0.5], ["Co", "8j", 0.0693, 0.2189, 0.5], ["Zn", "4g", 0.177, 0.677, 0], ["Ga", "2a", 0, 0, 0], ["B", "4g", 0.3759, 0.8759, 0]], "relaxed_in": "r²SCAN", "starting_structure": "a calculated one from the Alexandria database"}, "ground_state": {"method": "r²SCAN", "program": "dft", "energy_above_hull_meV_per_atom": 68}, "notes_on_the_results": {"notes": ["No lower state came from starting with parallel or opposed spins. The first, coarse run had moments, which died in the relaxation."]}}